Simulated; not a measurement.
{"material": "AlAs₀.₃₁₂₅P₀.₆₈₇₅/Ge on Ge(110)", "family": "junctions between semiconductors of different families", "design": {"substrate": "Ge", "face": "110", "first": "AlAs0.3125P0.6875", "second": "Ge"}, "junction": "AlAs₀.₃₁₂₅P₀.₆₈₇₅/Ge on Ge(110)", "substrate": "Ge", "face": "110", "method": "VASP. Each layer is strained to the substrate's lattice and relaxed in r²SCAN+rVV10. Its band edges are HSE06's, plus the shift that spin–orbit coupling gives the valence edge in r²SCAN. A superlattice of the two, relaxed in r²SCAN, lines them up. An alloy's conduction edge is the centre of its lowest unfolded valley. Its valence edge comes from the centre of its cell's three top levels, split again by the standard three-band formula, with its parents' calculated splitting under this strain and the cell's own strength of spin–orbit coupling.", "check_against_measurements": {"summary": "Against 14 measured junctions between families, the barrier for holes missed by 0.38 eV on average and by up to 0.75. Ten have germanium or its tin alloy as one side, six of them from one laboratory, and all ten steps came out too large in size. Only two join a III–V to a II–VI, and both came out about 0.2 eV too small. The other two, with silicon and copper chloride, came out 0.6 eV too small, and silicon-rich layers were left out of these rules after that was seen. Ten were measured on (001), where the offset depends on the interface's make-up, and all were calculated on (110). Barriers for electrons missed by 0.34 on average, their changes were no better than predicting none, and the gaps weren't scored.", "properties": {"barrier for holes": {"bar": "missed, with values 0.38 eV off on average against a bar of 0.34, though its error in a change is 0.17 where predicting no change has 0.49", "least_change_taken_as_resolved": "0.65 eV"}}, "failed": {"barrier for electrons": "an error in a change of 0.34 eV, against a bar of 0.17 and 0.33 for predicting no change"}}, "limits": "The atoms are at rest and the interfaces abrupt. Each layer is taken as coherent and uniform, whether or not it could be grown so. This method's gaps are mostly too small, by up to about 0.3 eV in cubic III–V compounds, 0.5 in cubic II–VI ones and 0.9 in ZnO, so it can close a narrow gap that is really open. Real interfaces between families mix and dope each other, which is left out. Against the centre of the top levels in cells of 256 atoms, in r²SCAN without spin–orbit coupling, an alloy's valence edge was mostly within 0.04 eV, but up to 0.12 too low in alloys of very unlike anions, whose highest, partly localised level lay up to 0.18 above it. The small cell also mixes the valleys, so the conduction edge can lie 0.3 eV above the cell's lowest level, and is then uncertain by about 0.1.", "definition": "A barrier is the step in energy that a carrier meets in passing from the first layer into the second, as the mean of the superlattice's two interfaces. For electrons it is the second layer's conduction edge less the first's, and for holes the first layer's valence edge less the second's.", "barriers_eV": {"HSE06": {"electrons": 0.186, "holes": -1.378}, "HSE06 with spin–orbit coupling": {"electrons": 0.186, "holes": -1.457}}, "alignment_as_calculated": "of type II, with electrons in the first layer and holes in the second, whose edges lie 0.53 eV apart (within the method's error of touching), though its smaller barrier is near enough to zero for the method's error to change the type", "first_layer": {"material": "AlAs0.3125P0.6875", "cell": "one special quasirandom structure of 32 atoms", "unstrained_a_by_Vegards_law_A": 5.527, "mean_strain_in_plane_percent": 2.23, "strain_along_growth_axis_percent": -1.25, "mean_tensile_stress_in_plane_GPa": 4.0, "mean_bond_lengths_A": {"Al–As": 2.46, "Al–P": 2.401}, "band_gap_eV": {"HSE06": 2.004, "HSE06 with spin–orbit coupling": 1.987}, "HSE06_valleys_above_conduction_edge_eV": {"X": [0.0, 0.0, 0.03], "Δ": [0.16, 0.16, 0.17], "L": [0.87, 0.88, 1.15, 1.16], "Γ": [1.18]}, "splitting_of_top_two_valence_bands_from_its_parents_under_this_strain_eV": 0.221, "small_cells_own_highest_level_above_the_valence_edge_eV": 0.017, "structure_before_relaxing": {"cell_A": [[7.99, 0.0, 0.0], [0.0, 11.3, 0.0], [0.0, 0.0, 7.714]], "symbols": ["Al", "As", "Al", "As", "Al", "P", "Al", "P", "Al", "P", "Al", "P", "Al", "P", "Al", "P", "Al", "P", "Al", "As", "Al", "P", "Al", "As", "Al", "As", "Al", "P", "Al", "P", "Al", "P"], "positions_A": [[0.0, 0.0, 0.964], [0.0, 1.412, 2.893], [1.998, 2.825, 2.893], [1.998, 4.238, 0.964], [0.0, 0.0, 4.821], [0.0, 1.412, 6.75], [1.998, 2.825, 6.75], [1.998, 4.238, 4.821], [0.0, 5.65, 0.964], [0.0, 7.062, 2.893], [1.998, 8.475, 2.893], [1.998, 9.888, 0.964], [0.0, 5.65, 4.821], [0.0, 7.062, 6.75], [1.998, 8.475, 6.75], [1.998, 9.888, 4.821], [3.995, 0.0, 0.964], [3.995, 1.412, 2.893], [5.993, 2.825, 2.893], [5.993, 4.238, 0.964], [3.995, 0.0, 4.821], [3.995, 1.412, 6.75], [5.993, 2.825, 6.75], [5.993, 4.238, 4.821], [3.995, 5.65, 0.964], [3.995, 7.062, 2.893], [5.993, 8.475, 2.893], [5.993, 9.888, 0.964], [3.995, 5.65, 4.821], [3.995, 7.062, 6.75], [5.993, 8.475, 6.75], [5.993, 9.888, 4.821]]}, "structure_after_relaxing": {"cell_A": [[7.99, 0.0, 0.0], [0.0, 11.3, 0.0], [0.0, 0.0, 7.719]], "symbols": ["Al", "As", "Al", "As", "Al", "P", "Al", "P", "Al", "P", "Al", "P", "Al", "P", "Al", "P", "Al", "P", "Al", "As", "Al", "P", "Al", "As", "Al", "As", "Al", "P", "Al", "P", "Al", "P"], "positions_A": [[0.006, -0.052, 0.918], [0.008, 1.393, 2.9], [2.04, 2.811, 2.935], [1.996, 4.251, 0.951], [0.0, -0.06, 4.869], [0.008, 1.389, 6.747], [1.993, 2.767, 6.715], [1.997, 4.248, 4.84], [0.002, 5.712, 0.963], [0.007, 7.11, 2.903], [1.957, 8.519, 2.894], [1.998, 9.9, 0.95], [0.042, 5.675, 4.827], [0.007, 7.11, 6.745], [2.002, 8.475, 6.753], [1.998, 9.9, 4.838], [3.988, -0.025, 0.962], [3.986, 1.387, 2.901], [5.949, 2.774, 2.897], [5.995, 4.251, 0.95], [3.995, -0.033, 4.827], [3.988, 1.388, 6.748], [5.998, 2.73, 6.751], [5.994, 4.252, 4.839], [3.994, 5.683, 0.917], [3.989, 7.112, 2.903], [6.034, 8.51, 2.901], [5.993, 9.899, 0.951], [3.953, 5.646, 4.871], [3.988, 7.112, 6.744], [5.989, 8.467, 6.747], [5.992, 9.9, 4.838]]}}, "second_layer": {"material": "Ge", "cell": "four atoms", "unstrained_a_by_Vegards_law_A": 5.65, "mean_strain_in_plane_percent": 0.0, "strain_along_growth_axis_percent": -0.0, "mean_tensile_stress_in_plane_GPa": -0.1, "mean_bond_lengths_A": {"Ge–Ge": 2.447}, "band_gap_eV": {"HSE06": 0.812, "HSE06 with spin–orbit coupling": 0.716}, "HSE06_valleys_above_conduction_edge_eV": {"L": [-0.0, -0.0, 0.0, 0.0], "Γ": [0.09], "Δ": [0.24, 0.24, 0.24], "X": [0.44, 0.44, 0.44]}, "r2SCAN_splitting_of_top_two_valence_bands_eV": 0.0, "structure_before_relaxing": {"cell_A": [[3.995, 0.0, 0.0], [0.0, 5.65, 0.0], [0.0, 0.0, 3.995]], "symbols": ["Ge", "Ge", "Ge", "Ge"], "positions_A": [[0.0, 0.0, 0.999], [0.0, 1.412, 2.996], [1.998, 2.825, 2.996], [1.998, 4.238, 0.999]]}, "structure_after_relaxing": {"cell_A": [[3.995, 0.0, 0.0], [0.0, 5.65, 0.0], [0.0, 0.0, 3.995]], "symbols": ["Ge", "Ge", "Ge", "Ge"], "positions_A": [[0.0, 0.0, 0.999], [0.0, 1.412, 2.996], [1.998, 2.825, 2.996], [1.998, 4.238, 0.999]]}}, "superlattice_before_relaxing": {"cell_A": [[7.99, 0.0, 0.0], [0.0, 11.3, 0.0], [0.0, 0.0, 31.418]], "symbols": ["Al", "As", "Al", "As", "Al", "P", "Al", "P", "Al", "P", "Al", "P", "Al", "P", "Al", "P", "Al", "P", "Al", "As", "Al", "P", "Al", "As", "Al", "As", "Al", "P", "Al", "P", "Al", "P", "Al", "As", "Al", "As", "Al", "P", "Al", "P", "Al", "P", "Al", "P", "Al", "P", "Al", "P", "Al", "P", "Al", "As", "Al", "P", "Al", "As", "Al", "As", "Al", "P", "Al", "P", "Al", "P", "Ge", "Ge", "Ge", "Ge", "Ge", "Ge", "Ge", "Ge", "Ge", "Ge", "Ge", "Ge", "Ge", "Ge", "Ge", "Ge", "Ge", "Ge", "Ge", "Ge", "Ge", "Ge", "Ge", "Ge", "Ge", "Ge", "Ge", "Ge", "Ge", "Ge", "Ge", "Ge", "Ge", "Ge", "Ge", "Ge", "Ge", "Ge", "Ge", "Ge", "Ge", "Ge", "Ge", "Ge", "Ge", "Ge", "Ge", "Ge", "Ge", "Ge", "Ge", "Ge", "Ge", "Ge", "Ge", "Ge", "Ge", "Ge", "Ge", "Ge", "Ge", "Ge", "Ge", "Ge"], "positions_A": [[0.006, 11.248, 0.918], [0.008, 1.393, 2.9], [2.04, 2.811, 2.935], [1.996, 4.251, 0.951], [0.0, 11.24, 4.869], [0.008, 1.389, 6.747], [1.993, 2.767, 6.715], [1.997, 4.248, 4.84], [0.002, 5.712, 0.963], [0.007, 7.11, 2.903], [1.957, 8.519, 2.894], [1.998, 9.9, 0.95], [0.042, 5.675, 4.827], [0.007, 7.11, 6.745], [2.002, 8.475, 6.753], [1.998, 9.9, 4.838], [3.988, 11.275, 0.962], [3.986, 1.387, 2.901], [5.949, 2.774, 2.897], [5.995, 4.251, 0.95], [3.995, 11.267, 4.827], [3.988, 1.388, 6.748], [5.998, 2.73, 6.751], [5.994, 4.252, 4.839], [3.994, 5.683, 0.917], [3.989, 7.112, 2.903], [6.034, 8.51, 2.901], [5.993, 9.899, 0.951], [3.953, 5.646, 4.871], [3.988, 7.112, 6.744], [5.989, 8.467, 6.747], [5.992, 9.9, 4.838], [0.006, 11.248, 8.637], [0.008, 1.393, 10.618], [2.04, 2.811, 10.654], [1.996, 4.251, 8.67], [0.0, 11.24, 12.588], [0.008, 1.389, 14.466], [1.993, 2.767, 14.434], [1.997, 4.248, 12.559], [0.002, 5.712, 8.682], [0.007, 7.11, 10.622], [1.957, 8.519, 10.613], [1.998, 9.9, 8.669], [0.042, 5.675, 12.545], [0.007, 7.11, 14.464], [2.002, 8.475, 14.472], [1.998, 9.9, 12.557], [3.988, 11.275, 8.68], [3.986, 1.387, 10.619], [5.949, 2.774, 10.615], [5.995, 4.251, 8.668], [3.995, 11.267, 12.546], [3.988, 1.388, 14.466], [5.998, 2.73, 14.469], [5.994, 4.252, 12.557], [3.994, 5.683, 8.635], [3.989, 7.112, 10.622], [6.034, 8.51, 10.619], [5.993, 9.899, 8.669], [3.953, 5.646, 12.59], [3.988, 7.112, 14.463], [5.989, 8.467, 14.465], [5.992, 9.9, 12.557], [7.99, 0.0, 16.436], [7.99, 1.412, 18.433], [1.998, 2.825, 18.433], [1.998, 4.238, 16.436], [7.99, 0.0, 20.431], [7.99, 1.412, 22.429], [1.998, 2.825, 22.429], [1.998, 4.238, 20.431], [7.99, 0.0, 24.426], [7.99, 1.412, 26.424], [1.998, 2.825, 26.424], [1.998, 4.238, 24.426], [7.99, 0.0, 28.421], [7.99, 1.412, 30.419], [1.998, 2.825, 30.419], [1.998, 4.238, 28.421], [7.99, 5.65, 16.436], [7.99, 7.062, 18.433], [1.998, 8.475, 18.433], [1.998, 9.888, 16.436], [7.99, 5.65, 20.431], [7.99, 7.062, 22.429], [1.998, 8.475, 22.429], [1.998, 9.888, 20.431], [7.99, 5.65, 24.426], [7.99, 7.062, 26.424], [1.998, 8.475, 26.424], [1.998, 9.888, 24.426], [7.99, 5.65, 28.421], [7.99, 7.062, 30.419], [1.998, 8.475, 30.419], [1.998, 9.888, 28.421], [3.995, 0.0, 16.436], [3.995, 1.412, 18.433], [5.993, 2.825, 18.433], [5.993, 4.238, 16.436], [3.995, 0.0, 20.431], [3.995, 1.412, 22.429], [5.993, 2.825, 22.429], [5.993, 4.238, 20.431], [3.995, 0.0, 24.426], [3.995, 1.412, 26.424], [5.993, 2.825, 26.424], [5.993, 4.238, 24.426], [3.995, 0.0, 28.421], [3.995, 1.412, 30.419], [5.993, 2.825, 30.419], [5.993, 4.238, 28.421], [3.995, 5.65, 16.436], [3.995, 7.062, 18.433], [5.993, 8.475, 18.433], [5.993, 9.888, 16.436], [3.995, 5.65, 20.431], [3.995, 7.062, 22.429], [5.993, 8.475, 22.429], [5.993, 9.888, 20.431], [3.995, 5.65, 24.426], [3.995, 7.062, 26.424], [5.993, 8.475, 26.424], [5.993, 9.888, 24.426], [3.995, 5.65, 28.421], [3.995, 7.062, 30.419], [5.993, 8.475, 30.419], [5.993, 9.888, 28.421]]}, "superlattice_after_relaxing": {"cell_A": [[7.99, 0.0, 0.0], [0.0, 11.3, 0.0], [0.0, 0.0, 31.418]], "symbols": ["Al", "As", "Al", "As", "Al", "P", "Al", "P", "Al", "P", "Al", "P", "Al", "P", "Al", "P", "Al", "P", "Al", "As", "Al", "P", "Al", "As", "Al", "As", "Al", "P", "Al", "P", "Al", "P", "Al", "As", "Al", "As", "Al", "P", "Al", "P", "Al", "P", "Al", "P", "Al", "P", "Al", "P", "Al", "P", "Al", "As", "Al", "P", "Al", "As", "Al", "As", "Al", "P", "Al", "P", "Al", "P", "Ge", "Ge", "Ge", "Ge", "Ge", "Ge", "Ge", "Ge", "Ge", "Ge", "Ge", "Ge", "Ge", "Ge", "Ge", "Ge", "Ge", "Ge", "Ge", "Ge", "Ge", "Ge", "Ge", "Ge", "Ge", "Ge", "Ge", "Ge", "Ge", "Ge", "Ge", "Ge", "Ge", "Ge", "Ge", "Ge", "Ge", "Ge", "Ge", "Ge", "Ge", "Ge", "Ge", "Ge", "Ge", "Ge", "Ge", "Ge", "Ge", "Ge", "Ge", "Ge", "Ge", "Ge", "Ge", "Ge", "Ge", "Ge", "Ge", "Ge", "Ge", "Ge", "Ge", "Ge"], "positions_A": [[0.002, 11.176, 0.947], [0.009, 1.299, 2.942], [2.041, 2.702, 2.961], [1.997, 4.185, 1.006], [0.001, 11.151, 4.903], [0.008, 1.307, 6.773], [1.993, 2.682, 6.727], [1.997, 4.162, 4.851], [0.001, 5.639, 1.03], [0.009, 7.026, 2.964], [1.956, 8.423, 2.912], [1.997, 9.835, 0.984], [0.043, 5.586, 4.864], [0.007, 7.025, 6.771], [2.001, 8.388, 6.761], [1.998, 9.815, 4.85], [3.992, 11.204, 1.01], [3.985, 1.293, 2.956], [5.949, 2.66, 2.909], [5.994, 4.182, 0.989], [3.995, 11.177, 4.866], [3.988, 1.307, 6.773], [5.997, 2.647, 6.756], [5.994, 4.167, 4.837], [3.995, 5.61, 0.963], [3.988, 7.027, 2.95], [6.035, 8.41, 2.925], [5.993, 9.834, 0.999], [3.952, 5.558, 4.904], [3.989, 7.027, 6.771], [5.989, 8.381, 6.756], [5.992, 9.815, 4.852], [0.006, 11.165, 8.658], [0.007, 1.307, 10.644], [2.041, 2.72, 10.649], [1.996, 4.168, 8.675], [0.0, 11.144, 12.611], [0.008, 1.339, 14.467], [1.995, 2.719, 14.438], [1.996, 4.16, 12.535], [0.002, 5.626, 8.698], [0.007, 7.03, 10.628], [1.956, 8.435, 10.602], [1.998, 9.819, 8.666], [0.043, 5.57, 12.532], [0.008, 7.013, 14.431], [1.999, 8.378, 14.437], [1.998, 9.812, 12.534], [3.989, 11.19, 8.694], [3.987, 1.3, 10.63], [5.948, 2.684, 10.615], [5.995, 4.167, 8.673], [3.994, 11.17, 12.548], [3.987, 1.34, 14.436], [5.995, 2.678, 14.487], [5.994, 4.164, 12.546], [3.994, 5.6, 8.659], [3.99, 7.032, 10.643], [6.035, 8.427, 10.607], [5.993, 9.818, 8.666], [3.952, 5.542, 12.597], [3.987, 7.012, 14.463], [5.991, 8.365, 14.425], [5.993, 9.812, 12.532], [7.993, 0.036, 16.45], [7.989, 1.522, 18.405], [1.997, 2.941, 18.422], [1.998, 4.261, 16.366], [7.991, 0.097, 20.401], [7.99, 1.506, 22.403], [1.997, 2.921, 22.422], [1.998, 4.334, 20.426], [7.991, 0.097, 24.403], [7.99, 1.515, 26.393], [1.997, 2.93, 26.423], [1.998, 4.336, 24.42], [7.991, 0.11, 28.384], [7.988, 1.416, 30.436], [1.995, 2.834, 30.364], [1.998, 4.344, 28.429], [7.991, 5.691, 16.419], [7.989, 7.167, 18.39], [1.998, 8.585, 18.424], [1.997, 9.909, 16.375], [7.99, 5.749, 20.398], [7.991, 7.161, 22.404], [1.998, 8.575, 22.427], [1.997, 9.982, 20.427], [7.99, 5.749, 24.407], [7.991, 7.154, 26.412], [1.998, 8.568, 26.434], [1.997, 9.982, 24.431], [7.99, 5.767, 28.426], [7.989, 7.115, 30.474], [1.999, 8.535, 30.403], [1.997, 9.998, 28.428], [3.992, 0.037, 16.429], [3.996, 1.522, 18.393], [5.993, 2.944, 18.435], [5.992, 4.258, 16.379], [3.995, 0.098, 20.396], [3.995, 1.506, 22.403], [5.993, 2.92, 22.426], [5.993, 4.334, 20.436], [3.995, 0.098, 24.409], [3.995, 1.515, 26.405], [5.993, 2.929, 26.419], [5.992, 4.336, 24.42], [3.995, 0.111, 28.405], [3.997, 1.418, 30.465], [5.995, 2.837, 30.351], [5.993, 4.345, 28.42], [3.995, 5.69, 16.439], [3.996, 7.167, 18.402], [5.992, 8.589, 18.419], [5.993, 9.908, 16.361], [3.996, 5.748, 20.403], [3.995, 7.161, 22.403], [5.992, 8.575, 22.426], [5.993, 9.983, 20.425], [3.995, 5.749, 24.4], [3.995, 7.154, 26.4], [5.992, 8.568, 26.435], [5.993, 9.982, 24.431], [3.995, 5.766, 28.407], [3.996, 7.115, 30.444], [5.991, 8.54, 30.41], [5.993, 9.999, 28.431]]}, "run_times": ["r²SCAN+rVV10 relaxation of a strained layer in VASP, 2 runs (4 to 32 atoms): 65 to 1,215 s each on 16 vCPUs (AMD EPYC, Intel Xeon).", "r²SCAN and HSE06 levels of a strained layer in VASP, 2 runs (4 to 32 atoms): 246 to 359 s each on 16 vCPUs (AMD EPYC, Intel Xeon).", "r²SCAN levels of a strained layer, without and with spin–orbit coupling, in VASP, 2 runs (4 to 32 atoms): 62 to 407 s each on 16 vCPUs (AMD EPYC, Intel Xeon).", "r²SCAN relaxation of the superlattice in VASP (128 atoms): 1,268 s on 60 vCPUs (AMD EPYC)."]}